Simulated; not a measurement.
{"formula": "NiRhO2", "space_group": "R-3m", "property": "band gap", "method": {"name": "HSE06, without phonons or spin–orbit coupling", "program": "dft", "known_error": "In our tests HSE06 left no gap in two magnets that are measured to have one of about 1 eV or more."}, "notes": ["Those differ slightly, which adds to the error of any difference between the runs, and can by itself fail a check.", "The calculation keeps the crystal's symmetry, so it could miss a gap that needs orbitals or charges to order, or atoms to pair.", "Spin–orbit coupling, which is left out, can open a gap in a partly filled 4d or 5d shell.", "An atomic sphere holds only a third to three quarters of a 4d or 5d ion's spin.", "The remaining notes are on the crystal's structure and ground state.", "r²SCAN+U can choose the wrong magnetic order, or give one to a crystal that really has none."], "caution": "The crystal's structure or ground state is in some doubt; see the notes after the results.", "values": {"band_gap_eV": 0.0, "sizes_of_the_largest_moments_within_atomic_spheres_μB": {"Ni": 1.5, "Rh": 0.9, "O": 0.11}}, "structure": {"cell": {"a": 2.883, "c": 17.864}, "sites": [["Ni", "3a", 0, 0, 0], ["Rh", "3b", 0, 0, 0.5], ["O", "6c", 0, 0, 0.3935]], "relaxed_in": "r²SCAN+U (U = 2.4 eV on Ni)", "starting_structure": "a calculated one from the Alexandria database"}, "ground_state": {"method": "r²SCAN+U", "program": "dft", "energy_above_hull_meV_per_atom": 135, "band_gap_eV": 0.0, "magnetic_order": "ferrimagnetic"}, "notes_on_the_results": {"notes": ["Neither spin has a gap at the Fermi level in HSE06.", "The remaining notes are on the crystal's structure and ground state.", "The crystal comes out as a metal with its U, which suits insulators: a U favours moments, and an order of charges or orbitals that would open a gap can be missed.", "The ground state leaves out spin–orbit coupling, which is strong on Rh, and can change or remove the moments, and with them the order and any gap."]}, "run_times": {"this_property": ["HSE06 single point with band energies, 2 runs (4 atoms, 432 k-points, bands at 10 k-points, spin-polarised): 3.5 min each on 16 vCPUs (AMD EPYC).", "PBEsol+U single point (4 atoms, 50 k-points, spin-polarised): 3 s on 4 vCPUs (AMD EPYC).", "PBEsol+U search for the lowest filling of the orbitals (4 atoms, 50 k-points, spin-polarised, light settings): 10 s on 4 vCPUs (AMD EPYC).", "PBEsol+U single point (4 atoms, 50 k-points, spin-polarised): 7 s on 4 vCPUs (AMD EPYC).", "Together these used 1.9 vCPU-hours."]}}